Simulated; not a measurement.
{"property": "how strain changes a hop's barrier", "host": "fluorite-type CaF2", "formula": "CaF2", "defect": "an interstitial H", "symbol": "H_i", "method": "Plane-wave PAW DFT, in a supercell of 120 sites with one k-point away from Γ, Gaussian smearing of 0.01 eV and no symmetry, at 0 K and without vibrations, dispersion or spin–orbit coupling. The starts are the lowest form and the highest saddle of the lowest path for long-range travel that a search with elastic bands had found in r²SCAN, without strain and with an older build. r²SCAN relaxed the atoms to 0.005 eV/Å without strain, and to 0.01 at each strain of the series. The saddle, to twice those forces, came from a minimum-mode search that tested its curvature and order once but not its ends, and was mostly followed by relaxations across that mode and our own Newton steps along it. HSE06 and PBEsol each moved the atoms again, without strain. Each method has its own lattice and elastic constants, and its cutoff's middle is 570 eV in r²SCAN, 510 eV in HSE06 and 510 eV in PBEsol. Each relaxed cell was searched for lower electronic states. A strained one starts from the unstrained structure and magnetic order, so another form may come lower under strain. Dipoles come from the stress less the perfect supercell's, averaged over the defect's own symmetry. Charged formation energies have Kumagai and Oba's correction, with r²SCAN's static permittivity and its slope in the strain. Their dipoles take the band edge's own slope, in place of the program's estimated offset. A barrier is a plain difference of energies.", "known_error": "This kind missed its check against measurements. The main methods missed five measured migration volumes, all small, by 93% of their mean size on average. Only one was in a host with a gap, germanium, where r²SCAN has the right sign but over twice the size. No saddle's anisotropy was checked. A migration volume can depend on the supercell's size, mostly in oxides and Ge. In r²SCAN a larger supercell changed 13 of 77 migration volumes by over 10% and 0.5 Å³, with a median of 19% among those. Ten of them were among the 32 in oxides, and two among the five in Ge.", "definitions": "Strain and stress are positive in tension. The conventional cell's a lies along x and its b in the plane of x and y, and tensors are listed as xx, yy, zz, yz, xz and xy. The elastic dipole is minus the formation energy's slope in the strain, with the atoms' chemical potentials fixed. The relaxation volume is that energy's slope in the pressure, where 1 Å³ is 6.24 meV/GPa. It's the crystal's change of volume at a fixed number of sites. An atom's listed neighbours are only its nearest, and may leave out bonds that are over about a tenth longer. A charged defect's values depend on where its electrons go, and have the Fermi level tied to the valence band's top unless they name the conduction band. Where a strain splits either edge, dipoles and slopes take its mean. The barrier is the saddle's energy over the lowest form's, which needn't lie beside it, and leaves out the defect's formation. The migration dipole is the saddle's less the mean over the lowest form's orientations, and a positive migration volume means that pressure raises the barrier. Under biaxial strain the crystal is a film on the named plane with a free face, and under uniaxial stress a bar along the named direction with free sides, both by linear elasticity. Slopes are for the printed orientation under each equivalent plane or direction. The series takes at each sign the one that lowers the energy most, as if the defect could turn, and does so for the form and the saddle separately, so it gives the easiest copy of this hop, which needn't be enough for long-range travel. The barrier's slopes hold only while a strain splits the lowest form's orientations by less than kT.", "notes": ["Another form lay within 0.15 eV of the lowest, and could fall below it under strain.", "This charge needn't be the stable one at a given Fermi level."], "host_crystal": {"space_group": "Fm-3m", "a_b_c_Å": {"r²SCAN": [5.438, 5.438, 5.438], "HSE06": [5.468, 5.468, 5.468], "PBEsol": [5.42, 5.42, 5.42]}, "volume_per_atom_Å3": {"r²SCAN": 13.4, "HSE06": 13.62, "PBEsol": 13.27}, "bulk_modulus_GPa": {"r²SCAN": 89, "HSE06": 83, "PBEsol": 86}, "elastic_constants_in_r²SCAN_GPa": {"C11": 172, "C12": 48, "C44": 35}, "band_gap_eV": {"r²SCAN": 8.03, "HSE06": 9.34, "PBEsol": 7.24}, "gap_under_pressure_meV_per_GPa": {"r²SCAN": 67.1, "HSE06": 76.0, "PBEsol": 67.5}}, "lowest_form": {"charge": -1, "net_spin_μB": 0, "structure_in_r²SCAN": {"point_group_within_0.1_Å": "m-3m", "in_words": "One H lies between the sites, with 8 F at 2.50 Å and 6 Ca at 2.59 Å.", "nearest_atoms_Å": ["H 0.00 0.00 0.00", "F 1.45 -1.44 -1.44", "F 1.44 1.44 -1.44", "F 1.44 -1.44 1.44", "F -1.44 1.44 1.44", "F -1.44 1.44 -1.44", "F 1.44 1.44 1.44", "F -1.44 -1.44 -1.44", "F -1.44 -1.44 1.44", "Ca 0.00 2.59 0.00", "Ca 0.00 0.00 2.59", "Ca 0.00 0.00 -2.59", "Ca 0.00 -2.59 0.00", "Ca 2.59 0.00 0.00", "Ca -2.59 0.00 0.00"]}, "Bader_charges_and_volumes_in_r²SCAN": "H -0.69 e and 9.0 Å³; the perfect host's Ca +1.69 e and 11.3 Å³; the perfect host's F -0.85 e and 14.4 Å³", "elastic_dipole_eV": {"r²SCAN": [4.4, 4.4, 4.4, 0.0, 0.0, 0.0], "HSE06": [4.5, 4.5, 4.5, 0.0, 0.0, 0.0], "PBEsol": [4.2, 4.2, 4.2, 0.0, 0.0, 0.0]}, "relaxation_volume_Å3": {"r²SCAN": 7.9, "HSE06": 8.6, "PBEsol": 7.8}, "relaxation_volume_with_the_Fermi_level_at_the_conduction_band_Å3": {"r²SCAN": -2.9, "HSE06": -3.6, "PBEsol": -3.1}}, "saddle": {"charge": -1, "net_spin_μB": 0, "structure_in_r²SCAN": {"point_group_within_0.1_Å": "m", "in_words": "One H lies between the sites, with 3 Ca at 2.20 to 2.25 Å and 4 F at 2.36 to 2.53 Å. One F lies between the sites, with 3 Ca at 2.21 to 2.24 Å, 3 F at 2.41 to 2.56 Å and 1 H at 2.44 Å. A site of F, which in the perfect crystal has 4 neighbours at a mean 2.35 Å, is empty, with 4 Ca at 2.25 to 2.42 Å from its middle.", "nearest_atoms_Å": ["F 0.85 -0.22 -0.85", "H -0.87 -0.29 0.87", "Ca -1.40 1.78 1.40", "Ca 1.46 1.82 -1.46", "Ca 1.27 -0.86 1.26", "Ca -1.26 -0.86 -1.26", "F 0.08 0.59 2.84", "F -2.85 0.59 -0.08", "F -0.02 0.61 -2.94", "F 2.94 0.60 0.01", "F 0.02 -2.49 -0.02"]}, "Bader_charges_and_volumes_in_r²SCAN": "H -0.69 e and 10.1 Å³; F -0.84 e and 12.9 Å³", "elastic_dipole_eV": {"r²SCAN": [7.7, 5.2, 7.7, -0.4, 0.5, 0.4], "HSE06": [7.9, 5.4, 7.9, -0.3, 0.3, 0.3], "PBEsol": [7.4, 5.0, 7.4, -0.3, 0.4, 0.3]}, "relaxation_volume_Å3": {"r²SCAN": 12.3, "HSE06": 13.6, "PBEsol": 12.2}, "relaxation_volume_with_the_Fermi_level_at_the_conduction_band_Å3": {"r²SCAN": 1.6, "HSE06": 1.4, "PBEsol": 1.4}}, "hop": {"largest_moves_between_its_ends": "H by (1.2, 1.5, -1.3) Å and F by (1.2, -1.4, -1.2) Å", "barrier_eV": {"r²SCAN": 0.59, "HSE06": 0.54, "PBEsol": 0.57}, "migration_dipole_eV": {"r²SCAN": [3.3, 0.8, 3.3, -0.4, 0.5, 0.4], "HSE06": [3.5, 0.9, 3.5, -0.3, 0.3, 0.3], "PBEsol": [3.2, 0.8, 3.2, -0.3, 0.4, 0.3]}, "migration_volume_Å3": {"r²SCAN": 4.4, "HSE06": 5.0, "PBEsol": 4.4}, "slopes_of_the_barrier": {"meV_per_%_of_biaxial_strain": {"(0 0 1), (1 0 0)": {"r²SCAN": -22, "HSE06": -25, "PBEsol": -22}, "(0 1 0)": {"r²SCAN": -61, "HSE06": -65, "PBEsol": -59}}, "meV_per_%_of_strain_under_uniaxial_stress": {"[1 1 0], [0 1 -1]": {"r²SCAN": -11, "HSE06": -12, "PBEsol": -11}, "[1 -1 0], [0 1 1]": {"r²SCAN": -1, "HSE06": -1, "PBEsol": -1}, "[1 0 -1]": {"r²SCAN": -9, "HSE06": -13, "PBEsol": -9}, "[1 0 1]": {"r²SCAN": -24, "HSE06": -21, "PBEsol": -22}}}, "classical_rates_with_an_assumed_prefactor_of_1e13_per_s": {"at_400_°C": {"log10_of_hops_per_s": {"r²SCAN": 8.6, "HSE06": 8.9, "PBEsol": 8.7}, "factor_at_1_GPa_of_pressure": {"r²SCAN": 0.62, "HSE06": 0.59, "PBEsol": 0.62}, "range_of_the_methods_in_decades": 0.3}}}, "agreement_of_the_methods": "Each of the defect's volumes and slopes has 3 methods. Of the 10 that aren't close to zero, they agree on every sign, and their range is a median 11% of the largest size.", "series_in_r²SCAN": {"hydrostatic_pressure": {"volume_change_%": [-1.5, 0.0, 1.5], "pressure_GPa": [1.39, 0.0, -1.29], "lowest_form": {"mean_distance_from_H_to_its_8_nearest_F_Å": [2.488, 2.5, 2.513]}, "saddle": {"mean_distance_from_H_to_its_3_nearest_Ca_Å": [2.223, 2.231, 2.238]}, "barrier_eV": [0.624, 0.587, 0.55]}, "biaxial_strain_on_(0 0 1)_unless_another_is_named": {"strain_%": [-2.0, -1.0, 0.0, 1.0, 2.0], "stress_GPa": [-4.1, -1.99, 0.0, 1.87, 3.64], "volume_change_per_unit_strain": 1.44, "lowest_form": {"mean_distance_from_H_to_its_8_nearest_F_Å": [2.476, 2.488, 2.5, 2.513, 2.526]}, "saddle": {"plane": ["(0 0 1)", "(0 0 1)", null, "(0 1 0)", "(0 1 0)"], "mean_distance_from_H_to_its_3_nearest_Ca_Å": [2.215, 2.222, 2.231, 2.234, 2.24]}, "barrier_eV": [0.636, 0.61, 0.587, 0.526, 0.467]}, "uniaxial_stress_along_[1 1 0]_unless_another_is_named": {"strain_%": [-1.0, 0.0, 1.0], "stress_GPa": [-1.04, 0.0, 1.02], "volume_change_per_unit_strain": 0.38, "lowest_form": {"mean_distance_from_H_to_its_8_nearest_F_Å": [2.497, 2.5, 2.504]}, "saddle": {"direction": ["[1 -1 0]", null, "[1 0 1]"], "mean_distance_from_H_to_its_3_nearest_Ca_Å": [2.221, 2.231, 2.238]}, "barrier_eV": [0.588, 0.587, 0.564]}}, "run_times": ["r²SCAN relaxation and search for lower states of the perfect supercell, in the DFT code (120 atoms): 142 s on 8 vCPUs (AMD EPYC).", "r²SCAN relaxation and search for lower states, in the DFT code (121 atoms): 166 s on 8 vCPUs (AMD EPYC).", "r²SCAN relaxations and searches for lower states under strain of the perfect supercell, in the DFT code, 6 runs (120 atoms): 189 to 493 s each on 8 vCPUs (AMD EPYC).", "r²SCAN relaxations and searches for lower states under strain, in the DFT code (121 atoms): 1,410 s on 8 vCPUs (AMD EPYC).", "r²SCAN saddle search and search for lower states, in the DFT code (121 atoms): 527 s on 8 vCPUs (AMD EPYC).", "r²SCAN saddle searches and searches for lower states under strain, in the DFT code (121 atoms): 917 s on 8 vCPUs (AMD EPYC).", "HSE06 relaxation and search for lower states of the perfect supercell, in the DFT code (120 atoms): 22 s on one H200.", "HSE06 relaxation and search for lower states, in the DFT code (121 atoms): 26 s on one H200.", "HSE06 saddle search and search for lower states, in the DFT code (121 atoms): 25 s on one H200.", "PBEsol relaxation and search for lower states of the perfect supercell, in the DFT code (120 atoms): 75 s on 8 vCPUs (AMD EPYC).", "PBEsol relaxation and search for lower states, in the DFT code (121 atoms): 101 s on 8 vCPUs (AMD EPYC).", "PBEsol saddle search and search for lower states, in the DFT code (121 atoms): 139 s on 8 vCPUs (AMD EPYC)."]}